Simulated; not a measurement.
{"material": "amorphous Zr₂Al₂O₇", "defect": "Cl in place of O", "method": "These results are calculated by density functional theory, in the hybrid HSE06 unless a key names another functional. The film is modelled by 6 periodic cells, with no surface, which were chosen from 8 for a low energy and a wide gap. First the learned potential PET-MAD-S 1.6 quenched them from the melt at about 60 K/ps, with springs to keep hot anions from pairing. r²SCAN then aged each by keeping whichever of over 100 local disturbances lowered it, and r²SCAN+rVV10 relaxed it to zero stress. Plain r²SCAN then relaxed its atoms once more. Each site is a random O atom of a cell. The film only relaxes about the defect, and isn't melted or annealed with it, so an impurity that was there during growth may be bonded otherwise. Our plane-wave PAW DFT code relaxed each charge at fixed volume and spin, first in r²SCAN (500 eV) from distorted starts and from the neighbouring charges' structures, and then in HSE06 (450 eV) from the best of those, at Γ. Spin–orbit coupling and zero-point motion are left out. Charged cells have Kumagai and Oba's correction, and vertical levels that of Gake et al., both in our own code, with the film's dielectric constants from perturbation theory in r²SCAN, at Γ in one to three of its cells.", "known_error": "In our tests, mostly on vacancies, H and main-group guests in oxides and nitrides, a site's thermodynamic level in HSE06 moved by 0.05 eV in VASP at the same structures (root mean square), by 0.2 in a cell four times as large, and by 0.2 with 60% more starts, which moved a mean of six sites by 0.1. Most hardly moved, and a few by 1 eV or more. Those starts moved HSE06's vertical levels by 0.4 eV, and formation energies in both HSE06 and r²SCAN by 0.2, apart from two sites in Si₃N₄. Where we compared them, HSE06's gaps of such cells lay from about 1.5 eV under measured ones (SiO₂ and AlN) to about 1 over (Nb₂O₅), so whether a level near an edge is in a real film's gap isn't settled.", "check_against_measurements": "In HSE06, eleven vertical levels in amorphous oxides were 0.9 eV from measured absorption, photoemission and detrapping energies (root mean square), which misses our bar of 0.6, though an absorption also has the attraction that these leave out. The error in a change was 1.2 eV, against 2.1 for predicting none. HSE06's thermodynamic levels in two silicate glasses failed against redox potentials in melts: under 80% of pairs were in order, and changes were worse than predicting none. A melt compensates each charge and these cells don't, and the errors follow the defect's charge, by about 1 eV for each unit.", "definitions": "A level is the Fermi level at which two relaxed charges are equal in energy, whatever barrier lies between them. A vertical level keeps the atoms of its first charge, and has no attraction between electron and hole. Each method's edges are its own highest filled and lowest empty levels of the same cell with nothing added. They can be tail states, and they and the film's own traps can lie on the miscoordinated atoms that a fast quench leaves. U is the level at which a charge gains an electron less that at which it loses one. It is given only at sites where every carrier is on or beside the defect, so its mean needn't be the difference of the mean levels. A carrier counts as spread if under about half of it lies in a sphere of 15 atoms' volume. So small a cell can't hold a shallow, hydrogen-like state. A state with no unpaired electron is spin-restricted. Each method has its own state of each charge, which is the lowest that it found, except that one with a spread carrier has to be 0.7 eV lower to count, and one with a carrier trapped elsewhere 0.5 eV. Charges that weren't tried can be lower, as the film itself can trap further carriers. A bond is any contact within 0.45 Å of the covalent radii's sum that no third atom bridges at over 80°. Formation energies have the Fermi level at the method's own valence edge, and exchange atoms with Cl₂ molecules and O₂ molecules. They leave out what the glass itself gained, where undoing the defect shows a gain. An atom's spin or share is that in its Voronoi cell.", "charges_tried": ["+1", "0", "−1"], "site": "1 of 6", "place_angstrom": [5.45, 2.52, 7.94], "bonds_of_the_O_that_was_there_in_r2scan": "Zr at 2.03, Zr at 2.13, Zr at 2.15 Å", "the_host_cells_atoms_by_number_of_bonds_in_r2scan": {"Al": {"4": 6, "5": 12, "6": 2}, "O": {"3": 49, "4": 20, "5": 1}, "Zr": {"5": 1, "6": 5, "7": 11, "8": 3}}, "structure_before_relaxing_made_from_the_r2scan_host": {"lattice_angstrom": [[10.687, 0.014, -0.02], [0.013, 10.925, -0.003], [-0.019, -0.003, 10.468]], "positions_angstrom": {"Al1": [6.76, 8.61, 7.38], "Al2": [6.93, 5.65, 7.02], "Al3": [1.57, 10.05, 5.78], "Al4": [-0.47, 3.11, 3.59], "Al5": [4.49, 10.68, 9.73], "Al6": [6.2, 10.56, 2.06], "Al7": [4.22, 9.47, 6.69], "Al8": [9.28, 9.75, 7.52], "Al9": [1.66, 5.19, 5.63], "Al10": [7.29, 9.53, 4.71], "Al11": [7.59, 9.87, 10.31], "Al12": [4.49, 6.7, 8.56], "Al13": [7.41, 6.09, 4.16], "Al14": [9.52, 4.32, 1.08], "Al15": [3.92, 2.64, 0.07], "Al16": [1.07, 5.98, 2.55], "Al17": [9.47, 0.79, 5.26], "Al18": [6.32, 3.26, 4.87], "Al19": [4.49, 6.58, 5.16], "Al20": [0.92, 8.93, 2.6], "O21": [3.4, 10.61, 5.44], "O22": [5.0, 8.1, 7.64], "O23": [8.96, 2.8, 2.08], "O24": [4.42, 8.3, 1.84], "O25": [9.03, 2.48, 4.87], "O26": [7.28, 6.44, 2.33], "O27": [1.85, 5.67, 0.85], "O28": [8.64, 0.37, 6.73], "O29": [8.76, 5.89, 5.44], "O30": [1.59, 9.46, 4.12], "O31": [7.3, 7.07, 8.02], "O32": [1.84, 4.18, 7.26], "O33": [-0.1, 4.56, 2.58], "O34": [3.35, 9.39, 9.82], "O35": [4.6, 3.74, 5.22], "O36": [5.9, 10.43, 0.28], "O37": [7.5, 9.87, 8.48], "O38": [0.56, 0.66, 5.73], "O39": [7.86, 1.96, 8.69], "O40": [0.34, 3.85, 5.24], "O41": [8.67, 10.65, 4.12], "O42": [4.57, 6.05, 3.49], "O43": [3.37, 0.95, -0.08], "O44": [6.15, 1.55, 5.48], "O45": [7.76, 4.23, 10.83], "O46": [3.23, 2.04, 6.56], "O47": [9.56, 6.17, 0.76], "O48": [4.72, 6.81, 10.28], "O49": [3.39, 5.73, 6.22], "O50": [5.83, 9.82, 3.61], "O51": [10.38, 10.58, 8.75], "O52": [10.85, 1.46, 3.15], "O53": [6.22, 6.38, 5.51], "O54": [2.86, 2.98, 1.46], "O55": [1.32, 1.43, 8.67], "O56": [3.83, 11.28, 2.9], "O57": [-0.14, 3.57, 10.28], "O58": [8.04, 7.96, 3.96], "O59": [2.02, 7.59, 2.29], "O60": [8.65, 0.41, 0.11], "O61": [5.28, 2.63, 3.27], "O62": [5.44, 5.22, 8.05], "O63": [10.5, 7.3, 3.24], "O64": [6.11, 9.84, 6.15], "O65": [4.06, 8.25, 5.14], "O66": [10.73, 9.19, 6.3], "O67": [0.7, 6.62, 6.08], "O68": [2.1, 5.26, 3.86], "O69": [5.67, 2.58, 10.62], "O70": [8.13, 8.13, -0.07], "O71": [1.08, 8.46, 9.91], "O72": [8.28, 4.87, 8.16], "O73": [7.13, 3.94, 6.31], "O74": [0.46, 0.96, 0.63], "O75": [10.11, 9.51, 1.95], "O76": [4.85, 10.79, 8.02], "O77": [7.09, 1.13, 2.26], "O78": [2.7, 6.63, 8.82], "O79": [5.02, 4.55, 1.55], "O80": [10.09, 2.78, 7.62], "O81": [0.17, 5.92, 8.7], "O82": [8.25, 8.75, 6.21], "O83": [7.69, 9.65, 1.75], "O84": [3.33, 3.76, 9.31], "O85": [1.99, 10.05, 1.59], "O86": [2.6, 2.41, 3.89], "O87": [2.4, 9.23, 7.21], "O88": [7.17, 4.32, 3.7], "O89": [9.74, 8.08, 8.17], "Zr90": [3.94, 3.85, 7.23], "Zr91": [2.01, 1.23, 2.18], "Zr92": [6.78, 3.53, 9.09], "Zr93": [1.47, 4.69, 9.6], "Zr94": [6.59, 0.8, 7.35], "Zr95": [9.14, 0.49, 2.08], "Zr96": [9.2, 3.98, 6.33], "Zr97": [3.71, 4.08, 3.12], "Zr98": [3.67, 9.29, 3.45], "Zr99": [9.92, 1.6, 9.38], "Zr100": [9.8, 7.68, 5.22], "Zr101": [2.82, 7.72, 0.36], "Zr102": [8.96, 6.59, 9.25], "Zr103": [1.26, 2.2, 6.86], "Zr104": [5.43, 6.49, 1.69], "Zr105": [4.16, 1.43, 4.74], "Zr106": [1.51, 10.52, 9.91], "Zr107": [8.81, 7.86, 1.89], "Zr108": [6.8, 3.1, 1.9], "Zr109": [1.06, 7.73, 7.9], "Cl110": [5.45, 2.52, 7.94]}}, "gap_in_hse06_ev": 5.54, "gap_in_r2scan_ev": 4.32, "levels": [{"charges": "+1/0", "above_valence_edge_in_hse06_ev": 4.42, "below_conduction_edge_in_hse06_ev": 1.13, "above_valence_edge_in_r2scan_ev": 3.96, "notes_on_hse06": ["Here the spin changes on the atoms beside the Cl, and hardly on the Cl itself."]}, {"charges": "0/−1", "above_valence_edge_in_hse06_ev": 4.66, "below_conduction_edge_in_hse06_ev": 0.89, "above_valence_edge_in_r2scan_ev": 3.37, "notes_on_hse06": ["Here the spin changes on the atoms beside the Cl, and hardly on the Cl itself."]}], "vertical_levels": [{"from_charge": "+1", "to_charge": "0", "above_valence_edge_in_hse06_ev": 5.55, "below_conduction_edge_in_hse06_ev": -0.01, "notes_on_hse06": ["Here it lies within the conduction band."]}, {"from_charge": "0", "to_charge": "+1", "above_valence_edge_in_hse06_ev": 2.86, "below_conduction_edge_in_hse06_ev": 2.68}, {"from_charge": "−1", "to_charge": "0", "above_valence_edge_in_hse06_ev": 3.79, "below_conduction_edge_in_hse06_ev": 1.75}], "u_by_charge_in_hse06_ev": {"0": 0.24}, "states_in_hse06": [{"charge": "+1", "unpaired_electrons": 0, "lowest_of_the_charges_tried_at_fermi_levels": "below 4.42 eV", "formation_energy_in_hse06_ev": 0.64, "formation_energy_in_r2scan_ev": 1.63, "correction_included_in_hse06_ev": 0.22, "bonds_of_the_added_Cl": "Zr at 2.46, Zr at 2.49, Zr at 2.51, Al at 2.66 Å", "unpaired_electrons_tried_in_either_method": [0], "starts": {"HSE06": 3, "r²SCAN": 8}, "largest_force_ev_per_angstrom": 0.017, "relaxed_positions_of_atoms_that_moved_over_0.15_angstrom": {"Al9": [1.52, 5.22, 5.52], "Al16": [0.91, 5.97, 2.49], "Al20": [0.98, 9.13, 2.54], "O24": [4.14, 8.21, 1.95], "O29": [8.62, 5.88, 5.6], "O32": [1.68, 4.26, 7.21], "O46": [3.11, 2.22, 6.5], "O49": [3.23, 5.83, 6.13], "O59": [1.56, 7.6, 2.02], "O63": [10.28, 7.04, 3.37], "O73": [7.06, 3.89, 6.43], "O75": [10.07, 9.52, 2.11], "O76": [4.95, 10.63, 8.01], "Zr90": [3.71, 4.12, 7.16], "Zr92": [6.91, 3.6, 9.17], "Zr94": [6.73, 0.61, 7.24], "Zr98": [3.76, 9.41, 3.52], "Cl110": [5.11, 2.28, 8.12]}}, {"charge": "0", "unpaired_electrons": 1, "carriers": "on or beside the defect", "lowest_of_the_charges_tried_at_fermi_levels": "above 4.42 eV and below 4.66 eV", "formation_energy_in_hse06_ev": 5.06, "formation_energy_in_r2scan_ev": 5.59, "bonds_of_the_added_Cl": "Zr at 2.50, Zr at 2.50, Zr at 2.51 Å", "atoms_with_most_spin": [{"atom": "Zr92", "spin": 0.48, "from_the_added_atom_angstrom": 2.5, "bonds": "O at 1.99, O at 2.03, O at 2.11, O at 2.14, Cl at 2.50 Å"}, {"atom": "Zr99", "spin": 0.18, "from_the_added_atom_angstrom": 4.9, "bonds": "O at 2.11, O at 2.13, O at 2.14, O at 2.19, O at 2.19, O at 2.23, O at 2.26 Å"}], "other_minima": [{"uncorrected_energy_over_this_in_hse06_ev": 0.37, "unpaired_electrons": 1}], "unpaired_electrons_tried_in_either_method": [1], "starts": {"HSE06": 3, "r²SCAN": 12}, "largest_force_ev_per_angstrom": 0.02, "relaxed_positions_of_atoms_that_moved_over_0.15_angstrom": {"Al9": [1.53, 5.22, 5.52], "Al16": [0.94, 5.99, 2.47], "Al20": [0.99, 9.11, 2.54], "O24": [4.21, 8.21, 1.94], "O28": [8.7, 0.25, 6.61], "O32": [1.69, 4.26, 7.24], "O39": [7.87, 1.7, 8.53], "O45": [7.76, 4.37, 11.02], "O46": [3.13, 2.19, 6.54], "O49": [3.22, 5.82, 6.09], "O59": [1.66, 7.61, 2.05], "O62": [5.26, 5.32, 7.95], "O63": [10.34, 7.11, 3.33], "Zr90": [3.71, 4.12, 7.18], "Zr92": [7.19, 3.39, 9.33], "Zr94": [6.73, 0.59, 7.21], "Zr98": [3.77, 9.4, 3.5], "Cl110": [5.25, 2.39, 8.13]}}, {"charge": "−1", "unpaired_electrons": 0, "carriers": "on or beside the defect", "lowest_of_the_charges_tried_at_fermi_levels": "above 4.66 eV", "formation_energy_in_hse06_ev": 9.72, "formation_energy_in_r2scan_ev": 8.95, "correction_included_in_hse06_ev": 0.0, "bonds_of_the_added_Cl": "Zr at 2.50, Zr at 2.50, Zr at 2.53 Å", "other_minima": [{"uncorrected_energy_over_this_in_hse06_ev": 0.06, "unpaired_electrons": 2, "carriers": "some trapped elsewhere in the film"}], "unpaired_electrons_tried_in_either_method": [0, 2], "starts": {"HSE06": 3, "r²SCAN": 17}, "largest_force_ev_per_angstrom": 0.037, "relaxed_positions_of_atoms_that_moved_over_0.15_angstrom": {"Al2": [6.81, 5.56, 7.12], "Al9": [1.52, 5.22, 5.51], "Al16": [0.94, 5.99, 2.46], "Al20": [0.98, 9.11, 2.55], "O24": [4.22, 8.21, 1.93], "O28": [8.68, 0.22, 6.58], "O32": [1.68, 4.25, 7.24], "O39": [7.87, 1.62, 8.49], "O45": [7.75, 4.44, 11.05], "O46": [3.13, 2.18, 6.53], "O49": [3.2, 5.81, 6.08], "O59": [1.68, 7.61, 2.07], "O62": [5.21, 5.34, 7.9], "O63": [10.34, 7.12, 3.33], "O69": [5.78, 2.61, 10.74], "Zr90": [3.71, 4.11, 7.17], "Zr92": [7.29, 3.36, 9.38], "Zr94": [6.72, 0.59, 7.21], "Cl110": [5.29, 2.43, 8.13]}}]}